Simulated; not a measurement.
{"formula": "Ti2MnIr2CuGa2", "space_group": "P-4m2", "property": "magnetic ground state among collinear orders", "method": {"name": "r²SCAN", "program": "dft", "known_error": "On metals of V to Ni other than oxides and halides in our tests, it told rightly whether a magnet has a net moment or is an antiferromagnet in 82 of 96, made strong magnets' net moments 14% too large on average, and gave moments to 13 of 22 that have no magnetic order. Its competing phases and elements may have used any of our builds. Put on one zero, their energies agreed within 0.13 meV per atom in nine of ten, but about one magnetic run in fifty ended in another state."}, "notes": ["The moments are spins alone, and a site's is that within a sphere whose radius is about 0.4 of its atom's shortest bond.", "A label such as Ir2 counts that element's sites, in the structure's order.", "The values with spin–orbit coupling rest on a further run, with no atom moved and the spins started along c. All the others leave it out.", "Plain r²SCAN's moments in the antiferromagnetic metals that we tested were about right where the measured ones are large, but 1 to 2 μB too high where those are about 2 μB or less. Plain r²SCAN also gives moments, small or large, to many metals that have no magnetic order."], "caution": "Some of these results are doubtful; see the notes after them.", "structure": {"cell": {"a": 4.097, "c": 6.716}, "sites": [["Ti", "2g", 0, 0.5, 0.2572], ["Mn", "1a", 0, 0, 0], ["Ir", "1b", 0.5, 0.5, 0], ["Ir", "1d", 0, 0, 0.5], ["Cu", "1c", 0.5, 0.5, 0.5], ["Ga", "2g", 0, 0.5, 0.7455]], "relaxed_in": "r²SCAN", "starting_structure": "a calculated one from the Open Quantum Materials Database"}, "values": {"magnetic_order": "antiferromagnetic", "kind_of_order_is_decided_in_this_method": true, "net_moment_μB_per_formula_unit": 0.0, "site_moments_μB": {"Ti": [0.06, -0.06, 0.0], "Mn": [3.45, -3.45], "Ir2": [0.11, -0.11]}, "with_spin_orbit": {"sizes_of_spin_moments_μB": {"Mn": 3.45}}, "without_it_on_the_same_k_points": {"sizes_of_spin_moments_μB": {"Mn": 3.45}}, "list_of_orders": [{"order": "the ground state's order (spins opposed in half of the Mn–Mn pairs at 4.10 Å and none at 6.72 Å)", "energy_meV_per_magnetic_atom": -112}, {"order": "spins opposed in half of the Mn–Mn pairs at 4.10 Å and all at 6.72 Å", "energy_meV_per_magnetic_atom": -93}, {"order": "spins opposed in all of the Mn–Mn pairs at 4.10 Å and none at 6.72 Å", "energy_meV_per_magnetic_atom": -64}, {"order": "spins opposed in none of the Mn–Mn pairs at 4.10 Å and all at 6.72 Å", "energy_meV_per_magnetic_atom": -37}, {"order": "parallel spins", "energy_meV_per_magnetic_atom": 0}]}, "ground_state": {"method": "r²SCAN", "program": "dft", "energy_above_hull_meV_per_atom": 54}, "notes_on_the_results": {"notes": ["By their coarse meshes of k-points, the list's energies can be several meV off.", "Spins are opposed in half of the Mn–Mn pairs at 4.10 Å and in all at 5.79 Å. The spins form alternating (100) layers, 4.1 Å apart.", "This is the lowest state found from 16 collinear starts. The list's distances and energies, per Mn, are from rougher runs with fewer k-points, on one structure close to the final one. With the two compared states relaxed and with the full k-points, this state lies 96 meV per Mn below parallel spins. The list leaves out further states, from −19.9 up."]}}